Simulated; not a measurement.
{"formula": "La8AuGa2", "space_group": "C2/m", "property": "orbital make-up of the electronic states", "method": {"name": "r²SCAN, with Löwdin's projections of the states", "program": "our DFT code", "known_error": "In our tests on 61 crystals, our DFT code and VASP agreed within 0.05 eV on a centre and 1 point on a share nine times in ten, but another choice of orbitals often changes a share by 10 to 60% of itself, and typically moves a centre by 0.1 eV, or by 0.3 for an early metal's d and 0.7 for a metal's p."}, "notes": ["Our DFT code projects the states on free atoms' orbitals, made orthogonal by Löwdin's method, and our own script averages over energy, so counts and shares are approximate.", "A shell's centre is the mean energy of the middle 80% of its filled states, over all its element's atoms, and its marks are the means around their 10% and 90% points. Its count includes its share of the bonds, so a formally empty shell has one too.", "Energies are from the Fermi level, and states are counted down to −12 eV, or −17 for La 5d, Ga 4s and Ga 4p. A shell may have gaps between its marks, so its centre is a mean and needn't be a level. Weight in a distant band can pull a mark far out, and the centre too.", "Densities of states are of both spins, and are converged to about 5%, except beside narrow peaks and in dips. Those at the Fermi level are averaged over about 0.1 eV, so beside a steep edge they take in its tail.", "The rest of the states lies in shells that aren't named, such as most elements' outer s, or in no orbital, as between the atoms. Most metals' empty p shells aren't projected on, so their neighbours' counts and shares take in part of that weight.", "The d shell of La is wide enough to take in part of the neighbours' states, so its weight in the filled states and at the Fermi level can be too high.", "The f shell of La is empty in the free atom, so its count is mixed in from other states, and its weight in the filled states and at the Fermi level depends much on the projection.", "These states are calculated without spin–orbit coupling, which would split Au 5d."], "structure": {"cell": {"a": 19.522, "b": 5.223, "c": 6.954, "beta": 103.9}, "sites": [["La", "4i", 0.0921, 0, 0.4608], ["La", "4i", 0.1609, 0, 0.9724], ["La", "4i", 0.2901, 0, 0.7013], ["La", "4i", 0.4802, 0, 0.2199], ["Au", "2a", 0, 0, 0], ["Ga", "4i", 0.3182, 0, 0.2683]], "relaxed_in": "r²SCAN", "starting_structure": "a calculated one from the Alexandria database"}, "values": {"filled_shells": {"La 5d": {"electrons_per_atom": 2.3, "centre_eV": -1.24, "lower_mark_eV": -4.2, "upper_mark_eV": -0.2}, "La 4f": {"electrons_per_atom": 0.1, "centre_eV": -0.89, "lower_mark_eV": -3.7, "upper_mark_eV": -0.1}, "Au 5d": {"electrons_per_atom": 9.5, "centre_eV": -5.16, "lower_mark_eV": -5.3, "upper_mark_eV": -5.0}, "Ga 4s": {"electrons_per_atom": 1.2, "centre_eV": -5.89, "lower_mark_eV": -6.1, "upper_mark_eV": -5.4}, "Ga 4p": {"electrons_per_atom": 2.1, "centre_eV": -1.43, "lower_mark_eV": -2.1, "upper_mark_eV": -0.5}}, "states_at_the_fermi_level_per_eV_per_atom": 0.86, "mean_states_per_eV_per_atom_in_ranges_from_the_fermi_level": {"−1.5 to 0 eV": 1.04, "−0.3 to 0 eV": 0.89, "0 to 0.3 eV": 1.01, "0 to 1.5 eV": 1.53}, "shares_at_the_fermi_level_percent": {"La 5d": 72, "La 4f": 9, "Ga 4p": 6, "Au 5d": 1, "Ga 4s": 1, "the rest": 11}, "states_at_the_fermi_level_per_eV_per_atom_of_its_element": {"La 5d": 0.85, "La 4f": 0.11, "Au 5d": 0.085, "Ga 4s": 0.027, "Ga 4p": 0.3}}, "ground_state": {"method": "r²SCAN", "program": "our DFT code", "energy_above_hull_meV_per_atom": 35, "magnetic_order": "none"}, "notes_on_the_results": {"notes": ["Within 1.5 eV of the Fermi level the density of states, per eV and atom and averaged over about 0.1 eV, is highest (2.83) at the upper end of that range. Within 1.5 eV of the Fermi level it is lowest (0.84) at −0.10 eV."]}, "run_times": {"this_property": ["Our DFT code, r²SCAN single point with density of states (11 atoms, 294 k-points, 1,690-point k-mesh for the density of states): 1.9 min on 16 vCPUs (AMD EPYC)."]}}